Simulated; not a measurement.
{"formula": "Zr2Pt2InSb", "space_group": "I-42d", "property": "refractive index and optical absorption", "method": {"name": "r²SCAN by independent particles, moved to HSE06's gap, without excitons, local fields, phonons or spin–orbit coupling", "program": "dft", "known_error": "In our tests on 54 crystals with direct gaps over 1.2 eV, it missed the refractive index measured below the gap by 3% on average, while Abbe numbers were about a quarter too high, and absorption near the edge was often only half the measured."}, "notes": ["If p, d or f levels of Pt and Sb form a band edge, spin–orbit coupling mixes them, which can brighten a weak or forbidden transition, though not one that parity forbids, and can shrink the spread between polarisations.", "The onsets share the error of HSE06's gap. In our tests on nine compounds of Pd, Pt or Ir without moments, none an oxide, fluoride or chloride, HSE06 missed the measured gap by 0.3 eV on average, either way.", "The remaining notes are on the crystal's structure and ground state.", "In an intermetallic compound, boride, carbide or silicide of a transition metal, the gap in r²SCAN can be too wide as well as too narrow.", "With spin–orbit coupling a gap in r²SCAN is usually too narrow, so it needn't be nearer the real one than the gap without."], "caution": "Some of these results are doubtful; see the notes after them.", "values": {"refractive_index_at_long_wavelengths": 3.98, "electronic_permittivity": 15.9, "refractive_index_at_589_nm": 5.38, "refractive_index_at_589_nm_by_polarisation": {"across c": 5.3, "along c": 5.53}, "birefringence_at_long_wavelengths": 0.009, "birefringence_at_589_nm": 0.235, "abbe_number": null, "onset_of_direct_absorption_at_1_per_μm_eV": 1.48, "onset_above_band_gap_eV": 0.21, "onset_of_direct_absorption_at_10_per_μm_eV": 2.02, "direct_absorption_at_589_nm_per_μm": 13, "efficiency_of_an_ideal_solar_cell_0.5_μm_thick_by_direct_absorption_percent": 26.6}, "structure": {"cell": {"a": 6.374, "c": 12.792}, "sites": [["Zr", "8c", 0, 0, 0.2454], ["Pt", "8d", 0.2548, 0.25, 0.125], ["In", "4a", 0, 0, 0], ["Sb", "4b", 0, 0, 0.5]], "relaxed_in": "r²SCAN", "starting_structure": "a calculated one from the Open Quantum Materials Database"}, "ground_state": {"method": "r²SCAN", "program": "dft", "energy_above_hull_meV_per_atom": 0, "magnetic_order": "none"}, "notes_on_the_results": {"notes": ["Every transition is moved up by 0.18 eV, which makes the least direct gap 1.27 eV, as in HSE06. That is also its band gap.", "The transition across r²SCAN's least direct gap, at Γ, is weak: its Kane energy 2|p|²/m is 0.02 eV, as a mean over polarisations (0.03 across c and 0.00 along c). That is summed over the 2 transitions within about 0.03 eV of the lowest. The first transition at that point whose mean Kane energy is 1 eV or more lies 1.24 eV higher.", "Some polarisation reaches 1 per μm at 1.44 eV, and at 1.54 eV all of them do, a spread of 0.09 eV. By axis, it is first reached at 1.54 eV across c and 1.44 eV along c.", "Up to 8 eV, the mean ε₂, smoothed, has peaks of 29 at 2.9 eV and 13 at 6.1 eV.", "Light of 589 nm lies above the direct gap, so the index there is the real part of a complex one, which we haven't tested and which can change fast with the wavelength. The mean index rises by 0.6625 from 656 to 486 nm, for an Abbe number of 6.6, which doesn't count, since the crystal absorbs at or near those wavelengths.", "Sunlight (AM1.5G) offers 36.8 mA/cm² above the band gap of 1.27 eV, of which a film 500 nm thick on a mirror, with no reflection at its front, absorbs 29.8. With only the radiative loss of a perfect absorber with that gap, a film's efficiency would be 26.6%.", "Spin–orbit coupling, which is left out, narrows the least direct gap by 0.11 eV, and may move the onsets by as much."]}, "run_times": {"this_property": ["HSE06 single point with band energies (12 atoms, 75 k-points, bands at 5 k-points): 79 s on 16 vCPUs (AMD EPYC).", "r²SCAN single point with independent-particle optics, 2 runs (12 atoms, 75 k-points): 21 s (1 k-point for the optics, 58 empty bands) and 4.9 min (90 empty bands) on 4 vCPUs (AMD EPYC).", "Together these used 42 vCPU-minutes."]}}